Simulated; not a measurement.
{"formula": "AgNiS2", "space_group": "R-3m", "property": "band gap", "method": {"name": "HSE06, without phonons or spin–orbit coupling", "program": "dft", "known_error": "In our tests HSE06 left no gap in two magnets that are measured to have one of about 1 eV or more."}, "notes": ["The calculation keeps the crystal's symmetry, so it could miss a gap that needs orbitals or charges to order, or atoms to pair.", "The remaining notes are on the crystal's structure and ground state.", "Without a U, r²SCAN can turn an insulating sulfide or selenide with moments into a metal, as r²SCAN did GaV₄S₈ in our tests, though most such metals had no gap in HSE06 either.", "r²SCAN can give a metal moments that are too large, or that the real one lacks, and can choose the wrong order."], "caution": "The crystal's structure or ground state is in some doubt; see the notes after the results.", "values": {"band_gap_eV": 0.0, "sizes_of_the_largest_moments_within_atomic_spheres_μB": {"Ni": 1.12}}, "structure": {"cell": {"a": 3.388, "c": 21.485}, "sites": [["Ag", "3a", 0, 0, 0], ["Ni", "3b", 0, 0, 0.5], ["S", "6c", 0, 0, 0.1104]], "relaxed_in": "r²SCAN", "starting_structure": "a calculated one from the Alexandria database"}, "ground_state": {"method": "r²SCAN", "program": "dft", "energy_above_hull_meV_per_atom": 43, "band_gap_eV": 0.0, "magnetic_order": "antiferromagnetic"}, "notes_on_the_results": {"notes": ["The remaining notes are on the crystal's structure and ground state.", "The Ni ions lie on a symmetry axis and, by a rough count from the net moment, may have their d level partly filled, and no run started from a Jahn–Teller distortion that alternates from ion to ion. So r²SCAN could have missed a gap that needs such a distortion, or an order of the orbitals or charges."]}, "run_times": {"this_property": ["HSE06 single point with band energies, 2 runs (8 atoms, 128 k-points, bands at 4 k-points, spin-polarised): 46 to 84 s each on 16 vCPUs (AMD EPYC).", "PBEsol+U single point, 6 runs (8 atoms, 25 k-points, spin-polarised): 6 to 8 s each on 4 vCPUs (AMD EPYC), summing to 44 s.", "PBEsol+U search for the lowest filling of the orbitals (8 atoms, 25 k-points, spin-polarised, light settings): 7 s on 4 vCPUs (AMD EPYC).", "Together these used 38 vCPU-minutes."]}}